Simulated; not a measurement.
{"fragment": "Al(CH3)2Cp", "formula": "AlC7H11", "abbreviations": {"Cp": "cyclopentadienyl, C5H5"}, "face": "γ-TiAl(110)", "about": "Part of a network of reactions for the thermal atomic layer deposition of TiAl on itself. The slab was cut from the crystal at rev-vdW-DF2's lattice (a = 2.808, c = 4.064 Å), and is 8.4 Å thick, with its lowest 57% of atoms held and Al outermost. Its indices are those of the usual four-atom cell, whose a is √2 times that one. In rev-vdW-DF2 it had the lowest surface energy, by only 1 to 3%, of 8 endings of 5 low-index faces that aren't polar, each in its smallest cell, at chemical potentials midway between those of the film's equilibria with its two neighbouring solids. In rev-vdW-DF2's tests of this slab with Cl, CO and an adatom, a finer k-mesh than the energies' moved an energy of adsorption by up to 0.02 eV (1.3%), a wider cell (where the site was the same) by 0.02 eV (1.4%), and more held layers by 0.09 eV (6.0%), where the percentages are of those energies' mean size. The film is taken to be this form of the crystal, though it may grow in another, or be amorphous. The clean slab has no moment in rev-vdW-DF2, but r²SCAN+rVV10 has a magnetic state that is 5 meV an atom lower, which isn't used.", "method": "Plane-wave PAW DFT. rev-vdW-DF2 made the structures and vibrations, from starts that learned potentials proposed, and r²SCAN+rVV10, optB88-vdW and RPBE are single points on those structures. optB88-vdW is close kin to rev-vdW-DF2, so their agreement shows little, and RPBE has no dispersion, so it binds large fragments too weakly. A star marks what is adsorbed. Each fragment is alone in its cell on a clean face, where a film that grows is crowded and rough. Energies are electronic, with no zero-point energy unless they say so. The slab is Al48Ti36, with its lowest 48 atoms held, in a cell of 1.37 nm² by 25 Å, with a dipole correction. Its k-mesh is 2×2 shifted for structures and 3×3 for energies, which are extrapolated from a Gaussian smearing of 0.2 eV. Each energy had a search for lower electronic states. rev-vdW-DF2's also tested for a magnet, and the other methods have spin only where it found one. Free molecules and solids were relaxed in rev-vdW-DF2 too, in cells and meshes of their own, and each method has one cutoff for them and the slab. Atoms count as bonded within 1.22 times the sum of their covalent radii plus 0.1 Å, and hollows of different stacking aren't told apart. Wavenumbers are with the slab held still, so by the reduced mass the stretch of a bond to one of its atoms is too low, by up to about half where that atom is much the lighter.", "search": "The learned potential PET-MAD relaxed 112 starts, which were made by docking it at random sites. It then tried 96 changes to the lowest. Another learned potential relaxed 144 more starts. DFT relaxed 6 of the proposed structures. Its state came from none of those searches' starts, but from a second search or a saddle's descent.", "known_errors": ["Against 9 binding energies of H, O and small molecules on Ru, Rh and Ir, derived from measurements, the mean absolute error was 0.33 eV (29% of the mean size) in rev-vdW-DF2, 0.49 (43%) in r²SCAN+rVV10, 0.33 (29%) in optB88-vdW and 0.29 (25%) in RPBE. In rev-vdW-DF2, all of them were too strong. RPBE's error is mostly that of NH₃ and two alkanes, which it binds too weakly or not at all. In rev-vdW-DF2, 7 differences between them of over 0.2 eV (0.61 on average) were 25% off, and 100% had the right sign. So rev-vdW-DF2 missed our pass mark (0.2 eV and 25%, with differences under 50% off and 85% right in sign). Trends between faces are barely tested. No measured case had a halogen, a precursor or a large ligand, or was on Mo or a compound.", "In all 26 whole reactions that were checked against tabulated enthalpies (of metal halides, carbonyls and RuO₄), all four methods put the way from the gaseous precursor to the film too far uphill, by a mean 1.6 to 1.9 eV a molecule (47% to 57% of the mean size). Their spread doesn't show this error, and how it's shared among the steps is unknown.", "A random 75 early fragments were searched again, about three times as hard and from another seed. In rev-vdW-DF2 that found a state over 0.1 eV lower (3% of a mean formation energy) in 6 of them, by at most 0.8 eV. The larger ones among them had had about 50 to 65 starts on PET-MAD, where later ones have 112."], "first_starts_that_became_something_else_on_PET-MAD": {"Al(CH3)(Cp)* + CH3*": 5, "Al(cyclo[CCHCHCHCH])(CH3)2* + H*": 2, "Al(CH3)2* + (Cp)*": 2, "Al(cyclo[CH(CH3)CHCHCHCH])(CH3)*": 1, "others": 1}, "adsorption_energy_eV": {"reaction": "Al(CH3)2Cp(g) → Al(CH3)2(Cp)*", "rev-vdW-DF2": -1.13, "r²SCAN+rVV10": -1.29, "optB88-vdW": -1.1, "RPBE": 0.12, "range": "1.41 eV, 155% of their mean size (0.19 eV without RPBE)", "signs": "differ, but only by RPBE's"}, "formation_energy_eV": {"reaction": "Al(solid) + 7 CH4(g) → Al(CH3)2(Cp)* + 8.5 H2(g)", "rev-vdW-DF2": 5.91, "r²SCAN+rVV10": 6.59, "optB88-vdW": 5.75, "RPBE": 7.93, "range": "2.18 eV, 33% of their mean size (0.84 eV without RPBE)", "signs": "agree"}, "desorption": {"about": "Whole, by detailed balance with an ideal gas, assuming that every collision sticks with no barrier, on 15 sites a nm². It may react sooner. The adsorbate's atoms vibrate harmonically on a rigid slab, with imaginary modes and those under 50 cm⁻¹ raised to that, which understates the entropy of what is loosely bound.", "°C": [200, 300, 400], "rev-vdW-DF2_zero_point_change_on_adsorbing_eV": 0.01, "free_energy_of_adsorption_at_10_Pa_eV": {"rev-vdW-DF2": [0.35, 0.66, 0.95], "r²SCAN+rVV10": [0.19, 0.5, 0.79], "optB88-vdW": [0.39, 0.69, 0.99]}, "log10_rate_constant_per_s": {"rev-vdW-DF2": [7.6, 9.6, 10.9], "r²SCAN+rVV10": [5.9, 8.2, 9.7], "optB88-vdW": [8.0, 9.9, 11.2], "range": [2.1, 1.7, 1.5]}, "unbound_at_this_structure_or_too_weakly_bound_for_a_rate_in": ["RPBE"]}, "in_rev-vdW-DF2": {"bonded": "Al to 2 Al and 1 Ti; C to 1 Al (×2)", "bonds_to_the_slab_Å": {"Al1–Al(s)": [2.6, 2.62], "Al1–Ti(s)": [2.83], "C2–Al(s)": [2.39], "C6–Al(s)": [2.28]}, "own_bonds_Å": {"Al1–C2": 2.12, "Al1–C6": 2.17, "Al1–C10": 2.12, "C10–C12": 1.45, "C12–C14": 1.39, "C14–C16": 1.44, "C10–C18": 1.45, "C16–C18": 1.39}, "bader_charge_e": -1.01, "bader_charges_e": {"Al1": 1.37, "C2": -0.81, "C6": -0.84, "C10": -0.46, "C12": -0.1, "C14": -0.13, "C16": -0.15, "C18": -0.11}, "work_function_eV": {"clean": 4.29, "with_it": 3.9}, "d_band_centre_of_the_bonded_atoms_when_clean_eV": 1.13, "largest_move_of_a_slab_atom_Å": 0.13, "wavenumbers_cm-1": "43 67 77 103 122 125 156 166 179 185 196 230 245 292 378 386 430 524 565 575 610 628 659 736 758 771 819 826 862 877 973 992 1040 1060 1107 1177 1199 1233 1311 1371 1379 1391 1395 1402 1408 1463 2893 2902 2936 2949 2997 3002 3054 3112 3117 3128 3135", "poses_and_their_eV_above_it_on_the_structures_mesh": [["Al to 2 Al and 1 Ti; C to 1 Al (×2)", 0.0], ["Al to 3 Al and 1 Ti; C to 1 Al (×2)", 0.22]], "structure_Å": "Al1 0.00 0.00 1.58; C2 1.13 1.59 2.41; H3 0.51 2.49 2.49; H4 1.21 1.13 3.41; H5 2.17 1.93 2.22; C6 1.27 -1.58 2.37; H7 2.26 -2.02 2.18; H8 0.60 -2.43 2.61; H9 1.44 -1.00 3.29; C10 -1.38 -0.12 3.19; H11 -0.61 -0.16 3.96; C12 -2.21 1.06 3.02; H13 -1.90 2.08 3.20; C14 -3.47 0.65 2.58; H15 -4.31 1.30 2.37; C16 -3.49 -0.78 2.52; H17 -4.35 -1.39 2.27; C18 -2.24 -1.26 2.92; H19 -1.96 -2.30 3.04; Ti(s) -0.50 -0.02 -1.20; Al(s) 1.58 1.43 0.06; Al(s) 1.58 -1.46 0.11"}, "doubts": ["Some of these results are doubtful; see the notes after them."], "notes_on_the_results": {"doubts": ["In DFT 4 of its 6 starts didn't stay whole, and the lowest of those became Al(CH3)* + (Cp)* + CH3*, so this minimum may be a high and short-lived one, whose energy is no guide to how strongly the face binds it."]}, "run_times": ["a search for a fragment's poses with the learned potential PET-MAD (103 atoms): 1,214 s on 16 vCPUs (Intel Xeon).", "relaxations with a learned potential, and not DFT (103 atoms): 21 s on one shared H100.", "rev-vdW-DF2 relaxation of a slab, 7 runs (84 to 103 atoms): 24 to 565 s each on 16 vCPUs (AMD EPYC, Intel Xeon).", "rev-vdW-DF2 single point on a slab, with a search for lower electronic states, 3 runs (84 to 103 atoms): 22 to 979 s each on 16 vCPUs (AMD EPYC, Intel Xeon).", "r²SCAN+rVV10 single point on a slab, with a search for lower electronic states, 2 runs (84 to 103 atoms): 85 to 148 s each on 16 vCPUs (AMD EPYC).", "optB88-vdW single point on a slab, with a search for lower electronic states, 2 runs (84 to 103 atoms): 35 to 60 s each on 16 vCPUs (AMD EPYC).", "RPBE single point on a slab, with a search for lower electronic states, 2 runs (84 to 103 atoms): 26 to 129 s each on 16 vCPUs (AMD EPYC, Intel Xeon).", "rev-vdW-DF2 force constants of an adsorbate by finite differences in the DFT code, 4 runs (103 atoms): 303 to 682 s each on 16 vCPUs (AMD EPYC, Intel Xeon)."]}